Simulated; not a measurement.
{"formula": "Al2SeO6", "space_group": "Pnnm", "property": "electric field gradients and quadrupole couplings", "method": {"name": "r²SCAN", "program": "dft", "known_error": "In our tests on 74 crystals, 83 quadrupole couplings of various elements lay typically 10% from the measured ones, and within 25% four times in five, though small ones can be far off."}, "notes": ["The gradients are for atoms at rest. Vzz is the tensor's principal value of largest size. A coupling is the size of eQVzz/h, for the isotope's tabulated quadrupole moment Q (Stone, IAEA, INDC(NDS)-0833, 2021). A site's number counts its element's sites in the structure's order.", "The remaining notes are on the crystal's structure and ground state.", "The gap in r²SCAN is typically 20 to 30% too narrow, by our tests."], "caution": "Some of these results are doubtful; see the notes after them.", "values": {"sites": {"Al": {"Vzz_1e21_V_per_m2": -0.33, "asymmetry": 0.88, "Vzz_axis": "at 42° to its shortest bond (to O)", "isotope": "27Al", "quadrupole_coupling_size_MHz": 1.16, "highest_NQR_line_MHz": 0.314}, "Se": {"Vzz_1e21_V_per_m2": -7.99, "asymmetry": 0.14}, "O1": {"Vzz_1e21_V_per_m2": 15.2, "asymmetry": 0.34, "isotope": "17O", "quadrupole_coupling_size_MHz": 9.39, "highest_NQR_line_MHz": 2.76}, "O2": {"Vzz_1e21_V_per_m2": 13.6, "asymmetry": 0.78, "isotope": "17O", "quadrupole_coupling_size_MHz": 8.41, "highest_NQR_line_MHz": 2.31}}}, "structure": {"cell": {"a": 4.474, "b": 4.775, "c": 7.928}, "sites": [["Al", "4e", 0, 0, 0.1912], ["Se", "2c", 0, 0.5, 0], ["O", "4g", 0.1995, 0.1852, 0], ["O", "8h", 0.2257, 0.6632, 0.163]], "relaxed_in": "r²SCAN", "starting_structure": "a calculated one from the Alexandria database"}, "ground_state": {"method": "r²SCAN", "program": "dft", "energy_above_hull_meV_per_atom": 38, "magnetic_order": "none"}, "notes_on_the_results": {"notes": ["By Löwdin's projections, Al's p orbital along the axis of Vzz holds 0.42 electrons, and the two across it 0.41 each on average. These counts move charge from anions to cations, so they compare only between sites with like neighbours, and to about 0.03 electron. In our tests an imbalance of under 0.2 electron followed the gradient poorly.", "Where the asymmetry is near 1, Vzz's sign and axis say little."]}, "run_times": {"this_property": ["r²SCAN single point with electric field gradients (18 atoms, 224 k-points): 10 s on 4 vCPUs (AMD EPYC).", "r²SCAN single point (18 atoms, 224 k-points): 15 s on 4 vCPUs (AMD EPYC).", "Together these used 1.7 vCPU-minutes."]}}